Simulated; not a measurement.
{"formula": "Li2OsBr6", "space_group": "P-31m", "property": "Mössbauer parameters", "of": {"nucleus": "189Os"}, "method": {"name": "r²SCAN+rVV10", "program": "dft", "known_error": "These runs use the DFT code's usual PAW data, as the ground state did."}, "notes": ["The parameters are for atoms at rest. Velocities are for the γ ray of 36.2 keV. The coupling is eQVzz, for the ground level's tabulated quadrupole moment Q of +860 mb (Stone, IAEA, INDC(NDS)-0833, 2021).", "The hyperfine field rests on the calculated magnetic order, leaves out its orbital and dipolar parts, which can be as large, and isn't given as a value. It has hardly been tested at this nucleus, and may be several times off.", "The isomer shift is against a source of ¹⁸⁹Ir, from the density at the nucleus by a straight line that is fitted to the measured shifts of 5 sites. So few sites, none of them in an alloy, make the known error itself unsure, and three of them are complex ions, which we calculated in salts of our own choice. We haven't compared this nucleus's calculated couplings with measured ones.", "Spin–orbit coupling is left out, which can move the gradients at and beside Os. In our tests it moved some heavy elements' by next to nothing, and Bi's in Bi₂Se₃ by over half.", "The gradients are those of the magnetic state, whose order, uneven filling of the orbitals or slight distortion can give a site a gradient or an asymmetry that the structure's symmetry forbids.", "The gradient at Os depends on how its open d shell is filled, which spin–orbit coupling, left out here, can change. In our tests on four salts of Fe with nearly degenerate d orbitals, the splittings were mostly 1.6 to 3 times too large.", "Where the asymmetry is near 1, the signs and Vzz's axis say little.", "The remaining notes are on the crystal's structure and ground state.", "Without a U, the gap in r²SCAN+rVV10 of a compound with moments on an open d shell can be several times too narrow.", "The magnetic orders were compared without spin–orbit coupling, which is strong on Os, and can change which is lowest.", "r²SCAN+rVV10 can choose the wrong magnetic order, or give one to a crystal that really has none."], "caution": "The crystal's structure or ground state is in some doubt; see the notes after the results.", "values": {"sites": {"Os": {"isomer_shift_mm_per_s": 1.06, "quadrupole_coupling_mm_per_s": -23.11, "Vzz_1e21_V_per_m2": -32.5, "asymmetry": 0.95, "Vzz_axis": "at 63° to its shortest bond (to Br)", "contact_hyperfine_field_T": null}}}, "structure": {"cell": {"a": 6.517, "c": 6.153}, "sites": [["Li", "2c", "1/3", "2/3", 0], ["Os", "1a", 0, 0, 0], ["Br", "6k", 0.312, 0, 0.2359]], "relaxed_in": "r²SCAN+rVV10", "starting_structure": "a calculated one, made by putting other elements into a structure from the Materials Project or the Crystallography Open Database and relaxing it with the learned potential PET-OMat"}, "ground_state": {"method": "r²SCAN+rVV10", "program": "dft", "energy_above_hull_meV_per_atom": 3, "magnetic_order": "antiferromagnetic"}, "notes_on_the_results": {"notes": ["At Os the calculation gives a contact hyperfine field of size 38.8 T.", "By Löwdin's projections in the DFT code, Os's d orbitals hold 6.51 electrons, and dxy + dx²−y² − (dxz + dyz)/2 − dz² is −0.51, with z along the axis of Vzz. These counts move charge from anions to cations, so they compare only between sites with like neighbours, and to about 0.03 electron. A positive imbalance makes Vzz more positive, but uneven p orbitals, which aren't counted, often outweigh it.", "The remaining notes are on the crystal's structure and ground state.", "In its magnetic order, a distortion strains the crystal by up to 0.5% and shifts atoms by up to 0.01 Å, which is averaged out in the structure that is given.", "By the formula's charges, its Os has four 5d electrons, and in an octahedron spin–orbit coupling usually leaves such an ion with no moment (J = 0). So the real crystal may well have no moments on Os, and no order of them. In our tests K₂OsBr₆ and Ba₂YIrO₆ kept their moments even with the coupling, though both are really non-magnetic (Warzanowski et al., doi:10.1103/PhysRevB.108.125120, 2023; and Hammerath et al., arXiv:1707.06027, 2017)."]}, "run_times": {"this_property": ["r²SCAN+rVV10 single point with electric field gradients (18 atoms, 96 k-points, spin-polarised): 63 s on 4 vCPUs (Intel Xeon).", "r²SCAN+rVV10 single point (18 atoms, 96 k-points, spin-polarised): 83 s on 16 vCPUs (Intel Xeon).", "Together these used 26 vCPU-minutes."]}}